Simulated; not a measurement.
{"formula": "Na3LiNp2Te6", "space_group": "C2/m", "property": "electric field gradients and quadrupole couplings", "method": {"name": "r²SCAN+rVV10", "program": "dft", "known_error": "In our tests on 74 crystals, none a known magnet or with a U, 83 quadrupole couplings lay typically 10% from the measured ones, but small ones can be far off, and in four salts with nearly degenerate d orbitals Fe's Mössbauer splittings were mostly 1.6 to 3 times too large."}, "notes": ["The gradients are for atoms at rest. Vzz is the tensor's principal value of largest size. A coupling is the size of eQVzz/h, for the isotope's tabulated quadrupole moment Q (Stone, IAEA, INDC(NDS)-0833, 2021). A site's number counts its element's sites in the structure's order.", "Spin–orbit coupling is left out, which can move the gradients at and beside Np and Te. In our tests it moved some heavy elements' by next to nothing, and Bi's in Bi₂Se₃ by over half.", "The gradients are those of the magnetic state, whose order, uneven filling of the orbitals or slight distortion can give a site a gradient or an asymmetry that the structure's symmetry forbids. Where it makes a site's atoms differ, the largest is given. An NQR line leaves out the hyperfine field of that order, which would split it.", "The remaining notes are on the crystal's structure and ground state.", "A partly filled 5f shell has several states in r²SCAN, and a calculation can end in one that is up to 0.1 eV per atom above the lowest, with another gap and another ranking of the magnetic orders. In our tests, r²SCAN's volumes for metals with moments on uranium, plutonium or americium ran from 6% too small to 15% too large.", "The ground state's moments on neptunium are the spins alone, without the orbital moments that spin–orbit coupling brings. The real moments on neptunium, and their order, may be quite different, and in many such metals they vanish.", "DFT can miss strong correlation in the 5f bands of neptunium, so the real states at the Fermi level may be quite different.", "r²SCAN+rVV10 can give a metal moments that are too large, or that the real one lacks, and can choose the wrong order."], "caution": "Some of these results are doubtful; see the notes after them.", "values": {"sites": {"Na1": {"Vzz_1e21_V_per_m2": -0.34, "asymmetry": 0.01, "Vzz_axis": "towards a neighbouring Te", "isotope": "23Na", "quadrupole_coupling_size_MHz": 0.855, "highest_NQR_line_MHz": 0.428}, "Na2": {"Vzz_1e21_V_per_m2": -0.17, "asymmetry": 0.96, "Vzz_axis": "at 44° to its shortest bond (to Te)", "isotope": "23Na", "quadrupole_coupling_size_MHz": 0.43, "highest_NQR_line_MHz": 0.246}, "Li": {"Vzz_1e21_V_per_m2": 0.01}, "Np": {"Vzz_1e21_V_per_m2": null}, "Te1": {"Vzz_1e21_V_per_m2": -5.18, "asymmetry": 0.53}, "Te2": {"Vzz_1e21_V_per_m2": -5.85, "asymmetry": 0.41}}}, "structure": {"cell": {"a": 7.594, "b": 13.153, "c": 7.861, "beta": 108.78}, "sites": [["Na", "2a", 0, 0, 0], ["Na", "4g", 0, 0.3352, 0], ["Li", "2d", 0, 0.5, 0.5], ["Np", "4h", 0, 0.1669, 0.5], ["Te", "4i", 0.2389, 0, 0.7349], ["Te", "8j", 0.2478, 0.3304, 0.7343]], "relaxed_in": "r²SCAN+rVV10", "starting_structure": "a calculated one from the Alexandria database"}, "ground_state": {"method": "r²SCAN+rVV10", "program": "dft", "energy_above_hull_meV_per_atom": 46, "magnetic_order": "ferromagnetic", "kind_of_order_is_decided_in_this_method": false}, "notes_on_the_results": {"notes": ["In 10²¹ V/m², Vzz comes out as +1.76 (asymmetry 0.21) at Np. That isn't given as a value, since the f shell may be partly filled, and this calculation can't be relied on for which of its orbitals are filled.", "At Li, Te1 and Te2, a coarser mesh of k-points may change the gradient by up to a quarter, or by 0.04 × 10²¹ V/m² where it is small.", "At Li the asymmetry comes out as 0.31, and 7Li's coupling and highest NQR line as 0.0058 and 0.0029 MHz. Only Vzz is given as a value, and it shows only that the gradient is near zero, since in a metal so small a one may be mostly the k-mesh's noise.", "Where the asymmetry is near 1, Vzz's sign and axis say little.", "The remaining notes are on the crystal's structure and ground state.", "The magnetic order is undecided, since the states that were compared may fill their orbitals differently."]}, "run_times": {"this_property": ["r²SCAN+rVV10 single point with electric field gradients, 2 runs (12 atoms, spin-polarised): 41 s (256 k-points) and 73 s (525 k-points) on 16 vCPUs (AMD EPYC)."]}}